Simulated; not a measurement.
{"material": "amorphous Ge₃₈Si₂₅Te₂₉Se₈", "family": "selector and phase-change alloys", "design": {"base": "Ge", "second": "Te", "second_percent": 29, "third": "Si", "third_percent": 25, "fourth": "Se", "fourth_percent": 8}, "nominal_atomic_percent": {"Ge": 38.0, "Se": 8.0, "Si": 25.0, "Te": 29.0}, "method": "One cell of this glass, which learned potentials quenched from the melt and DFT then relaxed. One cell's values scatter about the glass's. The melts were cooled under a load, which was chosen to bring six trial glasses near their measured densities. So fast a quench leaves more disorder than a real glass has, and the composition may really crystallise or unmix. VASP then calculated the cells in r²SCAN+rVV10 at one k-point, without spin. A cell counts as relaxed if no force is over 0.15 eV/Å. A learned potential proposes how the ions follow a strain or a field, and directions in which it slides are pinned. That can leave one cell's modulus a fifth too high. The moduli are Voigt's averages, an upper bound. Neighbours are counted within 0.4 Å of the sum of their covalent radii but not across four-membered rings, and their means are over the atoms. The mean bond length averages each kind of bond's median. The formation energy is from the elements' crystals and molecules, whose runs had their own cutoff and k-meshes, with no correction. The electrons' responses are plain r²SCAN's. The spectrum is of independent electrons on a finer mesh, with the empty bands raised by HSE06's shift. Tauc's line is fitted where α is 100,000 to 400,000 per cm. The index is at 1550 nm, from that spectrum alone. The index leaves out the defects' absorption, below the Tauc gap or under 0.25 eV in r²SCAN. A nearly gapless cell's index can be a fifth from the others'.", "check_against_measurements": {"summary": "Against measurements on chalcogenide films and glasses, this method's mean error, and its root-mean-square error in a change, were: density 3% low and 4% (32 cases, and 1 with no value); Young's modulus 14% low and 20% (32 cases); index 7% high and 11% (18 cases); dielectric constant κ 4% high and 24% (8 cases, and 2 with no value); Tauc gap 22% low and 29% (27 cases). Over amorphous materials of all sorts, they were 1% high and 2% for 50 bond lengths, and 1% high and 13% for 53 coordination numbers. Between like materials the Tauc gap did no better than predicting no change. There were too few cases to judge dielectric constant κ. No formation energy or thermal conductivity was compared.", "properties": {"density": {"bar": "met", "least_change_taken_as_resolved": "10%"}, "Young's modulus": {"bar": "missed, with an error in a change of 20%, against a bar of 13% and 44% for predicting no change", "least_change_taken_as_resolved": "22%"}, "refractive index": {"bar": "missed, with an error in a change of 11%, against a bar of 3.5% and 22% for predicting no change", "least_change_taken_as_resolved": "13%"}, "mean bond length": {"bar": "missed, with an error in a change of 2.7% among films, against a bar of 2% and 22% for predicting no change", "least_change_taken_as_resolved": "4%"}, "mean coordination number": {"bar": "missed, with an error in a change of 13% (15% among films), against a bar of 10% and 69% for predicting no change", "least_change_taken_as_resolved": "17%"}}, "failed": {"Tauc gap, between like materials": "an error in a change of 29%, against a bar of 9% and 24% for predicting no change"}}, "atoms_in_the_cell": {"Ge": 38, "Se": 8, "Si": 25, "Te": 29}, "density_g_per_cm3": 4.52, "youngs_modulus_gpa": 41.193, "mean_coordination": 3.26, "mean_bond_length_angstrom": 2.489, "formation_energy_ev_per_atom": 0.053, "static_dielectric_constant": 15.702, "refractive_index": 3.88, "tauc_gap_ev": 0.866, "bulk_modulus_gpa": 27.466, "shear_modulus_gpa": 16.477, "electronic_dielectric_constant": 12.183, "hse06_gap_between_levels_at_gamma_ev": 0.723, "failures": [], "structure_from_the_learned_potential": {"cubic_cell_side_angstrom": 14.217, "positions_angstrom": {"Ge": [[11.92, 5.563, 4.419], [10.0, 2.038, 0.735], [9.226, 6.081, 1.444], [3.765, 2.619, 8.057], [12.52, 7.461, 5.826], [5.198, 6.806, 6.968], [9.112, 0.148, 13.686], [5.835, 3.585, 1.589], [8.576, 12.517, 1.092], [11.821, 1.181, 2.31], [10.992, 5.609, 14.009], [4.527, 10.883, 8.147], [4.595, 8.058, 13.429], [6.212, 7.968, 4.946], [7.906, 2.406, 2.052], [9.674, 9.333, 3.785], [11.477, 2.665, 11.476], [5.251, 6.922, 11.281], [8.586, 10.469, 7.149], [6.208, 10.43, 4.559], [8.698, 3.466, 4.092], [3.067, 9.95, 2.605], [11.374, 7.793, 7.991], [3.445, 10.248, 12.946], [7.071, 5.309, 0.34], [7.396, 7.041, 8.374], [7.704, 3.93, 12.55], [1.817, 9.017, 6.443], [11.51, 10.191, 11.461], [12.648, 11.673, 5.501], [3.719, 8.545, 8.001], [5.594, 4.307, 11.236], [12.218, 9.892, 9.0], [10.663, 2.06, 4.431], [3.413, 4.687, 6.618], [8.623, 7.452, 4.93], [2.6, 10.779, 4.867], [11.032, 6.211, 9.862]], "Se": [[10.716, 13.041, 2.522], [1.927, 13.739, 12.472], [4.232, 0.177, 0.538], [9.836, 0.325, 5.912], [2.45, 3.337, 13.72], [4.942, 13.861, 5.755], [9.452, 11.466, 11.308], [5.444, 11.452, 12.364]], "Si": [[3.454, 12.838, 9.152], [12.044, 9.389, 4.443], [6.827, 10.935, 8.802], [12.508, 13.464, 12.01], [4.975, 13.178, 10.913], [9.142, 8.127, 7.153], [1.559, 12.638, 10.506], [3.74, 2.767, 11.913], [4.6, 11.593, 5.873], [5.245, 4.771, 3.531], [6.309, 7.574, 0.902], [3.815, 2.359, 1.073], [0.676, 7.071, 5.734], [10.22, 13.596, 11.699], [3.035, 4.387, 4.21], [10.041, 3.62, 13.112], [4.061, 0.488, 12.445], [9.114, 13.285, 4.19], [1.536, 6.179, 3.716], [8.449, 11.113, 4.828], [13.579, 6.128, 2.741], [3.442, 0.262, 7.388], [3.032, 7.56, 2.523], [5.287, 7.042, 2.981], [9.609, 5.63, 3.757]], "Te": [[7.11, 13.348, 9.562], [8.779, 4.996, 9.298], [6.121, 2.806, 9.129], [3.004, 6.983, 10.008], [2.546, 6.827, 0.178], [1.926, 11.185, 0.68], [2.463, 2.125, 3.21], [12.854, 11.404, 13.385], [1.051, 0.269, 6.444], [0.145, 10.715, 7.542], [1.018, 5.332, 7.497], [12.408, 3.419, 5.8], [7.007, 1.412, 12.844], [10.787, 7.603, 12.167], [5.495, 10.75, 2.095], [12.886, 4.426, 10.189], [6.569, 3.894, 5.546], [8.705, 8.684, 1.162], [1.675, 10.153, 10.989], [10.18, 1.114, 9.842], [13.204, 1.432, 13.019], [1.19, 12.857, 4.196], [2.044, 2.72, 10.025], [10.787, 11.729, 7.773], [13.315, 8.658, 2.327], [13.524, 13.439, 9.686], [7.15, 14.165, 2.802], [7.088, 8.788, 10.372], [13.344, 4.837, 0.592]]}}, "structure_relaxed_by_dft": {"cubic_cell_side_angstrom": 14.2, "positions_angstrom": {"Ge": [[11.901, 5.515, 4.531], [9.931, 2.075, 0.673], [9.266, 5.998, 1.432], [3.835, 2.611, 8.085], [12.492, 7.456, 5.854], [5.186, 6.858, 7.093], [9.089, 0.167, 13.615], [5.809, 3.607, 1.538], [8.585, 12.457, 0.961], [11.823, 1.285, 2.18], [11.126, 5.576, 14.059], [4.539, 10.846, 8.204], [4.598, 7.892, 13.327], [6.201, 7.927, 5.023], [7.895, 2.415, 2.015], [9.593, 9.259, 3.768], [11.433, 2.832, 11.459], [5.353, 6.857, 11.092], [8.592, 10.495, 7.05], [6.163, 10.386, 4.547], [8.695, 3.432, 4.093], [3.01, 9.89, 2.612], [11.38, 7.91, 8.007], [3.357, 10.078, 12.892], [7.071, 5.367, 0.34], [7.397, 7.181, 8.483], [7.612, 3.976, 12.541], [1.792, 9.0, 6.477], [11.44, 10.267, 11.417], [12.563, 11.619, 5.312], [3.62, 8.534, 8.101], [5.387, 4.304, 11.329], [12.262, 10.011, 8.99], [10.685, 2.041, 4.385], [3.45, 4.694, 6.668], [8.604, 7.399, 4.966], [2.574, 10.763, 4.87], [11.057, 6.403, 9.948]], "Se": [[10.725, 12.953, 2.387], [1.898, 13.625, 12.483], [4.191, 0.107, 0.581], [9.872, 0.242, 5.789], [2.357, 3.192, 13.741], [4.963, 13.818, 5.737], [9.51, 11.683, 11.061], [5.348, 11.312, 12.273]], "Si": [[3.437, 12.833, 9.149], [11.997, 9.287, 4.34], [6.89, 10.981, 8.747], [12.501, 13.609, 11.871], [4.939, 13.131, 10.921], [9.138, 8.147, 7.157], [1.513, 12.616, 10.463], [3.66, 2.663, 11.927], [4.587, 11.549, 5.899], [5.231, 4.722, 3.544], [6.243, 7.594, 0.971], [3.807, 2.313, 1.097], [0.661, 7.039, 5.802], [10.229, 13.785, 11.592], [3.036, 4.394, 4.26], [9.96, 3.716, 13.106], [4.013, 0.417, 12.47], [9.134, 13.233, 4.038], [1.508, 6.148, 3.787], [8.406, 11.101, 4.731], [13.548, 5.965, 2.831], [3.495, 0.268, 7.391], [3.02, 7.516, 2.611], [5.268, 7.001, 3.056], [9.608, 5.595, 3.772]], "Te": [[7.066, 13.402, 9.547], [8.749, 5.196, 9.583], [6.136, 2.908, 9.214], [2.903, 6.992, 10.115], [2.646, 6.61, 0.314], [1.774, 10.954, 0.641], [2.468, 2.126, 3.266], [12.811, 11.569, 13.261], [1.1, 0.281, 6.448], [0.114, 10.802, 7.409], [1.039, 5.254, 7.537], [12.377, 3.349, 5.875], [6.966, 1.396, 12.784], [11.307, 7.691, 12.304], [5.426, 10.684, 2.077], [12.878, 4.571, 10.188], [6.585, 3.851, 5.558], [8.739, 8.629, 1.158], [1.54, 10.106, 10.946], [10.142, 1.329, 9.764], [13.284, 1.573, 12.852], [1.262, 12.897, 4.158], [2.012, 2.53, 9.982], [10.804, 11.758, 7.636], [13.192, 8.451, 2.194], [13.535, 13.559, 9.553], [7.154, 14.132, 2.684], [7.564, 9.064, 10.321], [13.169, 4.277, 1.019]]}}, "run_times": ["melt and quench on a learned NEP in LAMMPS, and an anneal on PET-MAD-S 1.6, 6 runs (100 atoms): 1,102 to 1,554 s each on 4 vCPUs (AMD EPYC).", "r²SCAN+rVV10 relaxation in VASP, 6 runs (100 atoms): 507 to 854 s each on 16 vCPUs (AMD EPYC, Intel Xeon).", "r²SCAN response to a field in VASP, with no result, 2 runs: 57 to 80 s each on 16 vCPUs (AMD EPYC).", "r²SCAN+rVV10 elastic constants in VASP, 6 runs (100 atoms): 737 to 1,215 s each on 16 vCPUs (AMD EPYC, Intel Xeon).", "HSE06 levels in VASP, 4 runs (100 atoms): 126 to 149 s each on 16 vCPUs (AMD EPYC).", "r²SCAN optical spectrum in VASP, 4 runs (100 atoms): 361 to 789 s each on 16 vCPUs (AMD EPYC, Intel Xeon).", "r²SCAN response to a field in VASP, 2 runs (100 atoms): 1,627 to 1,932 s each on 16 vCPUs (AMD EPYC, Intel Xeon).", "r²SCAN+rVV10 force constants in VASP, 2 runs (100 atoms): 588 to 713 s each on 16 vCPUs (AMD EPYC, Intel Xeon)."]}